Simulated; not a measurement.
{"formula": "GdBiBr6", "space_group": "C2", "property": "effective masses", "method": {"name": "r²SCAN+rVV10 without spin–orbit coupling or phonons, as the bare bands' conductivity masses, averaged over each edge's carriers at 300 K", "program": "The DFT code and BoltzTraP2 26.3.1"}, "notes": ["The layers lie in the ab plane.", "A carrier's mass is the harmonic mean over directions.", "The distance to the next band is the least at one k-point, among the states within 0.1 eV of the edge.", "A density-of-states mass is that of one band with both spins which would hold as many carriers.", "Spin–orbit coupling on its heavy atoms can change the masses markedly.", "The moments are held in their order, which a real crystal may have lost at 300 K. Another order, even of nearly the same energy, can halve or double a heavy mass.", "Values are capped at 50 mₑ. A heavier mass is only rough, and the interpolation's noise can make it far too light.", "Coordinates of k are in the reciprocal axes of the conventional cell.", "The remaining notes are on the crystal's structure and ground state.", "Without spin–orbit coupling, the gap in r²SCAN+rVV10 of a compound of Pb, Bi or Po can be far wider than the real one, as it is in PbTe and Bi₂Te₃.", "With spin–orbit coupling a gap in r²SCAN+rVV10 is usually too narrow, so it needn't be nearer the real one than the gap without.", "r²SCAN+rVV10 can choose the wrong magnetic order, or give one to a crystal that really has none."], "caution": "Some of these results are doubtful; see the notes after them.", "values": {"electron_mass_mₑ": "over 50", "electron_masses_by_direction_mₑ": {"at 3° from a": "over 50", "along b": "over 50", "at 3° from the normal to the ab plane": "over 50"}, "electron_mass_within_layers_mₑ": "over 50", "electron_density_of_states_mass_mₑ": 31, "effective_density_of_conduction_states_at_300_K_per_cm3": 4.4e+21, "conduction_bottom_at": "zone-boundary point k = (0.5, 0.5, −0.5)", "distance_to_the_next_conduction_band_of_its_spin_eV": 0.01, "distance_to_the_conduction_bottom_of_the_other_spin_eV": 0.69, "hole_mass_mₑ": 2.1, "hole_masses_by_direction_mₑ": {"at 2° from the normal to the bc plane": 1.4, "at 2° from c": 2.5, "along b": 3.1}, "hole_mass_within_layers_mₑ": 2.0, "hole_density_of_states_mass_mₑ": 3.7, "effective_density_of_valence_states_at_300_K_per_cm3": 1.8e+20, "valence_top_at": "near k = (0.2, 0.19, 0.22)", "distance_to_the_next_valence_band_of_its_spin_eV": 0.17, "distance_to_the_valence_top_of_the_other_spin_eV": 0.03}, "structure": {"cell": {"a": 7.165, "b": 12.389, "c": 6.781, "beta": 110.47}, "sites": [["Gd", "2a", 0, 0, 0], ["Bi", "2a", 0, 0.6673, 0], ["Br", "4c", 0.2426, 0.0036, 0.7485], ["Br", "4c", 0.2378, 0.8358, 0.2579], ["Br", "4c", 0.2482, 0.661, 0.7477]], "relaxed_in": "r²SCAN+rVV10", "starting_structure": "a calculated one from the Open Quantum Materials Database"}, "ground_state": {"method": "r²SCAN+rVV10", "program": "dft", "energy_above_hull_meV_per_atom": 13, "magnetic_order": "ferromagnetic", "kind_of_order_is_decided_in_this_method": false}, "notes_on_the_results": {"notes": ["Electrons, whose edge lies at the zone-boundary point k = (0.5, 0.5, −0.5): 290 mₑ at 3° from a, 320 along b and 1400 at 3° from the normal to the ab plane, with a harmonic mean of 410. Within the layers the mass runs from 290 mₑ along a to 320 along b, with a harmonic mean of 310. Their density-of-states mass, that of one band with both spins which would hold as many carriers as all their valleys do, is 31.4 mₑ. At the edge's own wavevector, the next band of its spin lies 0.04 eV higher. Among the states within 0.1 eV of the edge, that vertical distance falls to about 0.01 eV. The other spin's edge lies about 0.69 eV higher.", "The conduction bottom is probably gadolinium's empty 4f level, as it chiefly was in 161 of the 162 similar crystals with such heavy electrons whose edges we analysed. The electrons' masses then depend strongly on where that level falls, and in one repeat a second code's was nearly three times as heavy.", "The remaining notes are on the crystal's structure and ground state.", "The magnetic order is undecided, since the lowest states are too close to rank with confidence."], "on_the_method": {"known_error": "We have no test on magnets or on bands as narrow as its electrons', whose masses depend strongly on the functional, and whose real carriers often hop as small polarons."}}, "run_times": {"this_property": ["r²SCAN+rVV10 single point with band energies, 6 runs (8 atoms, 160 k-points, spin-polarised): from 9 s (bands at 1 k-point) to 70 s (bands at 320 k-points) on 16 vCPUs, summing to 3.9 min.", "BoltzTraP2, band interpolation and Boltzmann transport (8 atoms, 13 bands, 569 irreducible k-points): 7 s on 4 vCPUs (Intel Xeon).", "Together these used 62 vCPU-minutes."]}}